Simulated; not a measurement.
{"formula": "CsRb2BiI6", "space_group": "R3", "property": "orbital make-up of the electronic states", "method": {"name": "r²SCAN+rVV10, with Löwdin's projections of the states", "program": "our DFT code", "known_error": "In our tests on 61 crystals, our DFT code and VASP agreed within 0.05 eV on a centre and 1 point on a share nine times in ten, but another choice of orbitals often changes a share by 10 to 60% of itself, and typically moves a centre by 0.1 eV, or by 0.3 for an early metal's d and 0.7 for a metal's p."}, "notes": ["Our DFT code projects the states on free atoms' orbitals, made orthogonal by Löwdin's method, and our own script averages over energy, so counts and shares are approximate.", "A shell's centre is the mean energy of the middle 80% of its filled states, over all its element's atoms, and its marks are the means around their 10% and 90% points. Its count includes its share of the bonds, so a formally empty shell has one too.", "Energies are from the valence-band top, and states are counted down to −17 eV. A shell may have gaps between its marks, so its centre is a mean and needn't be a level. Weight in a distant band can pull a mark far out, and the centre too.", "The shares of the highest filled and the lowest empty state are means over any states that are degenerate with them. Those within 0.3 eV can differ, since a flatter band nearby can outweigh that state.", "The rest of the states lies in shells that aren't named, such as most elements' outer s, or in no orbital, as between the atoms. Most metals' empty p shells aren't projected on, so their neighbours' counts and shares take in part of that weight.", "The empty d shell of Cs isn't projected on, so the other atoms' shares take in part of that weight.", "These states are calculated without spin–orbit coupling, which would split Bi 6p, Cs 5p, I 5p and Rb 4p.", "The remaining notes are on the crystal's structure and ground state.", "Without spin–orbit coupling, the gap in r²SCAN+rVV10 of a compound of Pb, Bi or Po can be far wider than the real one, as it is in PbTe and Bi₂Te₃.", "With spin–orbit coupling a gap in r²SCAN+rVV10 is usually too narrow, so it needn't be nearer the real one than the gap without."], "structure": {"cell": {"a": 9.069, "c": 21.968}, "sites": [["Cs", "3a", 0, 0, 0], ["Rb", "3a", 0, 0, 0.2072], ["Rb", "3a", 0, 0, 0.7308], ["Bi", "3a", 0, 0, 0.5169], ["I", "9b", -0.0053, 0.729, 0.6026], ["I", "9b", 0.0687, 0.363, 0.1056]], "relaxed_in": "r²SCAN+rVV10", "starting_structure": "a calculated one from the Alexandria database"}, "values": {"filled_shells": {"Cs 5p": {"electrons_per_atom": 6.0, "centre_eV": -7.12, "lower_mark_eV": -7.2, "upper_mark_eV": -7.1}, "Rb 4p": {"electrons_per_atom": 6.0, "centre_eV": -9.67, "lower_mark_eV": -9.7, "upper_mark_eV": -9.6}, "Bi 6s": {"electrons_per_atom": 2.0, "centre_eV": -9.75, "lower_mark_eV": -12.0, "upper_mark_eV": -3.9}, "Bi 6p": {"electrons_per_atom": 2.2, "centre_eV": null, "lower_mark_eV": null, "upper_mark_eV": -2.4}, "I 5p": {"electrons_per_atom": 5.5, "centre_eV": -0.7, "lower_mark_eV": -2.1, "upper_mark_eV": -0.1}}, "shares_within_0.3_eV_of_the_valence_band_top_percent": {"I 5p": 96, "Bi 6s": 2, "the rest": 1}, "shares_within_0.3_eV_of_the_conduction_band_bottom_percent": {"Bi 6p": 55, "I 5p": 30, "the rest": 15}, "shares_of_the_highest_filled_state_percent": {"I 5p": 93, "Bi 6s": 6, "the rest": 1}, "shares_of_the_lowest_empty_state_percent": {"Bi 6p": 54, "I 5p": 26, "the rest": 20}}, "ground_state": {"method": "r²SCAN+rVV10", "program": "our DFT code", "energy_above_hull_meV_per_atom": 65, "magnetic_order": "none"}, "notes_on_the_results": {"notes": ["Part of Bi 6p lies far down, among the s bands, which pull its lower mark down to −9.4 eV, and can pull its centre too, which comes out at −2.97 eV, so neither is given as a value.", "The highest energy at which Cs 5p holds most of the states is −7.08 eV, and the next band begins 4.45 eV above that. The highest energy at which Rb 4p holds most of the states is −9.58 eV, and the next band begins 0.40 eV above that."]}, "run_times": {"this_property": ["Our DFT code, r²SCAN+rVV10 single point with density of states (10 atoms, 4×4×4 k-mesh, 8×8×8 k-mesh for the density of states): 32 s on 16 vCPUs (AMD EPYC)."]}}